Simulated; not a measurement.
{"formula": "YCrTiO5", "space_group": "Pbam", "property": "Bader charges", "method": {"name": "r²SCAN+U (U = 1 eV on Cr and 1.4 eV on Ti), with Bader's analysis of the density", "program": "our DFT code", "known_error": "In our tests on over 100 crystals, our DFT code's and VASP's mean charges of an element differed by 0.01 e in the median, and by about 0.3 e at most, in perchlorates, where our DFT code's match a calculation with all the electrons."}, "notes": ["Sites are numbered by element in the order of the structure's list, and are given only where an element's atoms differ by 0.05 e or more.", "A Bader charge is not an oxidation state: in a salt it's usually smaller, and in an alloy it also counts how the atoms share the space.", "Our own script averages the atoms' charges, and gives any maximum of the density on a bond between two like atoms of a non-metal or metalloid to those atoms.", "The remaining notes are on the crystal's structure and ground state.", "In our tests on oxides, the gap in r²SCAN with a U missed measured ones by 0.5 eV on average, and was about as often too wide as too narrow.", "r²SCAN+U can choose the wrong magnetic order, or give one to a crystal that really has none."], "structure": {"cell": {"a": 7.393, "b": 8.529, "c": 5.763}, "sites": [["Y", "4g", 0.1398, 0.3298, 0], ["Cr", "4e", 0, 0, 0.2448], ["Ti", "4h", 0.1184, 0.647, 0.5], ["O", "4f", 0, 0.5, 0.2787], ["O", "4g", 0.1674, 0.0603, 0], ["O", "4h", 0.1563, 0.078, 0.5], ["O", "8i", 0.1105, 0.7894, 0.2468]], "relaxed_in": "r²SCAN+U (U = 1 eV on Cr and 1.4 eV on Ti)", "starting_structure": "a guess, made by putting other elements into another crystal's structure, and relaxing or resizing it with learned potentials"}, "values": {"mean_charges_e": {"Y": 2.29, "Cr": 1.87, "Ti": 2.33, "O": -1.3}, "charges_of_unlike_sites_e": {"O1": -1.35, "O2": -1.3, "O3": -1.21, "O4": -1.31}, "mean_basin_volumes_Å3": {"Y": 12.4, "Cr": 7.4, "Ti": 7.5, "O": 12.7}}, "ground_state": {"method": "r²SCAN+U", "program": "our DFT code", "energy_above_hull_meV_per_atom": 0, "magnetic_order": "antiferromagnetic"}, "run_times": {"this_property": ["Our DFT code, r²SCAN+U single point with Bader charges (32 atoms, 120 k-points, spin-polarised): 76 s on 16 vCPUs (AMD EPYC)."]}}